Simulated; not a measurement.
{"formula": "C10H8CdClN3S", "space_group": "P-1", "property": "electric field gradients and quadrupole couplings", "method": {"name": "r²SCAN+rVV10", "program": "dft", "known_error": "In our tests on 74 crystals, 83 quadrupole couplings of various elements lay typically 10% from the measured ones, and within 25% four times in five, though small ones can be far off."}, "notes": ["The gradients are for atoms at rest. Vzz is the tensor's principal value of largest size. A coupling is the size of eQVzz/h, for the isotope's tabulated quadrupole moment Q (Stone, IAEA, INDC(NDS)-0833, 2021). A site's number counts its element's sites in the structure's order.", "Our tests had no ²H, and no ¹⁴N in a molecule. Where water or a CH₃, NH₃ or NH₄ group turns, a measured coupling is an average, and can be far smaller.", "The remaining notes are on the crystal's structure and ground state.", "The gap in r²SCAN+rVV10 is typically 20 to 30% too narrow, by our tests."], "caution": "Some of these results are doubtful; see the notes after them.", "values": {"sites": {"Cd": {"Vzz_1e21_V_per_m2": -5.88, "asymmetry": 0.84}, "C1": {"Vzz_1e21_V_per_m2": 3.23, "asymmetry": 0.6}, "C2": {"Vzz_1e21_V_per_m2": 3.1, "asymmetry": 0.19}, "C3": {"Vzz_1e21_V_per_m2": 2.9, "asymmetry": 0.19}, "C4": {"Vzz_1e21_V_per_m2": -3.31, "asymmetry": 0.03}, "C5": {"Vzz_1e21_V_per_m2": 2.98, "asymmetry": 0.06}, "C6": {"Vzz_1e21_V_per_m2": 3.0, "asymmetry": 0.26}, "C7": {"Vzz_1e21_V_per_m2": 4.07, "asymmetry": 0.16}, "C8": {"Vzz_1e21_V_per_m2": -2.21, "asymmetry": 0.91}, "C9": {"Vzz_1e21_V_per_m2": -2.55, "asymmetry": 0.02}, "C10": {"Vzz_1e21_V_per_m2": 2.77, "asymmetry": 0.2}, "N1": {"Vzz_1e21_V_per_m2": -3.73, "asymmetry": 0.2, "isotope": "14N", "quadrupole_coupling_size_MHz": 1.84, "highest_NQR_line_MHz": 1.47}, "N2": {"Vzz_1e21_V_per_m2": -6.99, "asymmetry": 0.04, "isotope": "14N", "quadrupole_coupling_size_MHz": 3.46, "highest_NQR_line_MHz": 2.63}, "N3": {"Vzz_1e21_V_per_m2": -8.06, "asymmetry": 0.29, "isotope": "14N", "quadrupole_coupling_size_MHz": 3.99, "highest_NQR_line_MHz": 3.28}, "H1": {"Vzz_1e21_V_per_m2": 2.77, "asymmetry": 0.08, "isotope": "2H", "quadrupole_coupling_size_MHz": 0.192, "highest_NQR_line_MHz": 0.147}, "H2": {"Vzz_1e21_V_per_m2": 2.9, "asymmetry": 0.05, "isotope": "2H", "quadrupole_coupling_size_MHz": 0.2, "highest_NQR_line_MHz": 0.153}, "H3": {"Vzz_1e21_V_per_m2": 2.79, "asymmetry": 0.06, "isotope": "2H", "quadrupole_coupling_size_MHz": 0.193, "highest_NQR_line_MHz": 0.148}, "H4": {"Vzz_1e21_V_per_m2": 2.82, "asymmetry": 0.08, "isotope": "2H", "quadrupole_coupling_size_MHz": 0.195, "highest_NQR_line_MHz": 0.15}, "H5": {"Vzz_1e21_V_per_m2": 2.81, "asymmetry": 0.06, "isotope": "2H", "quadrupole_coupling_size_MHz": 0.195, "highest_NQR_line_MHz": 0.149}, "H6": {"Vzz_1e21_V_per_m2": 3.38, "asymmetry": 0.12, "isotope": "2H", "quadrupole_coupling_size_MHz": 0.234, "highest_NQR_line_MHz": 0.182}, "H7": {"Vzz_1e21_V_per_m2": 2.76, "asymmetry": 0.05, "isotope": "2H", "quadrupole_coupling_size_MHz": 0.191, "highest_NQR_line_MHz": 0.145}, "H8": {"Vzz_1e21_V_per_m2": 3.39, "asymmetry": 0.12, "isotope": "2H", "quadrupole_coupling_size_MHz": 0.234, "highest_NQR_line_MHz": 0.183}, "S": {"Vzz_1e21_V_per_m2": 21.2, "asymmetry": 0.21, "isotope": "33S", "quadrupole_coupling_size_MHz": 35.5, "highest_NQR_line_MHz": 17.9}, "Cl": {"Vzz_1e21_V_per_m2": -6.05, "asymmetry": 0.7, "Vzz_axis": "at 90° to its shortest bond (to Cd)", "isotope": "35Cl", "quadrupole_coupling_size_MHz": 12.0, "highest_NQR_line_MHz": 6.45}}}, "structure": {"cell": {"a": 7.318, "b": 8.359, "c": 10.462, "alpha": 105.02, "beta": 98.21, "gamma": 111.93}, "sites": [["Cd", "2i", 0.1358, 0.4003, 0.0998], ["C", "2i", 0.1665, 0.4285, 0.4177], ["C", "2i", 0.2241, -0.0052, 0.4954], ["C", "2i", 0.236, 0.5035, 0.5615], ["C", "2i", 0.243, 0.0352, 0.9981], ["C", "2i", 0.2985, 0.0828, 0.6387], ["C", "2i", 0.3185, 0.0734, 0.4087], ["C", "2i", 0.4058, 0.6679, 0.6205], ["C", "2i", 0.4273, 0.6698, 0.3914], ["C", "2i", 0.47, 0.2471, 0.6959], ["C", "2i", 0.4936, 0.2427, 0.4635], ["N", "2i", 0.2557, 0.1797, 0.0588], ["N", "2i", 0.2577, 0.5074, 0.3361], ["N", "2i", 0.4541, 0.6607, 0.1577], ["H", "2i", 0.0311, 0.2995, 0.3671], ["H", "2i", 0.0897, 0.8646, 0.4528], ["H", "2i", 0.1569, 0.4324, 0.6243], ["H", "2i", 0.2205, 0.0214, 0.7065], ["H", "2i", 0.2596, 0.0068, 0.2982], ["H", "2i", 0.4307, 0.7459, 0.1096], ["H", "2i", 0.4662, 0.73, 0.7311], ["H", "2i", 0.4361, 0.3709, 0.8776], ["S", "2i", 0.2379, 0.838, 0.9153], ["Cl", "2i", 0.0639, 0.3715, 0.8457]], "relaxed_in": "r²SCAN+rVV10", "starting_structure": "a measured one from the Crystallography Open Database"}, "ground_state": {"method": "r²SCAN+rVV10", "program": "dft", "energy_above_hull_meV_per_atom": 213, "magnetic_order": "none"}, "notes_on_the_results": {"notes": ["By Löwdin's projections, Cl's p orbital along the axis of Vzz holds 1.96 electrons, and the two across it 1.88 each on average. These counts move charge from anions to cations, so they compare only between sites with like neighbours, and to about 0.03 electron. In our tests an imbalance of under 0.2 electron followed the gradient poorly.", "Where the asymmetry is near 1, Vzz's sign and axis say little."]}, "run_times": {"this_property": ["r²SCAN+rVV10 single point with electric field gradients (48 atoms, 100 k-points): 36 s on 16 vCPUs (AMD EPYC).", "r²SCAN+rVV10 single point (48 atoms, 100 k-points): 42 s on 16 vCPUs (AMD EPYC).", "Together these used 21 vCPU-minutes."]}}